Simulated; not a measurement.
{"series": "Ions by the loss of CO from Mo(CO)ₙ(NH3), in the gas", "what_changes": "the number of CO ligands, n", "about": "These values are gathered from the members' own records, and the series may have further members that aren't given here. A pair of members is compared in the methods that have both. The methods disagree on it if two put it in opposite orders, each by more than any stated margin, and it's otherwise too close to tell if one is within that margin. Signs are counted likewise. A percentage is null where the mean size is within the margin. Agreement between methods doesn't show that they're right.", "quantities": [{"quantity": "the threshold at 0 K of dissociative ionisation, in eV", "methods_and_checks": ["A threshold is the least energy that an electron has to bring for the parts at rest, with no barrier or resonance calculated, and a negative one means that the step gives out energy. Single points in PySCF, in a triple-zeta basis with diffuse functions (quadruple zeta for CCSD(T)), on ωB97X-D3(BJ) structures, with a shared spin–orbit shift and, unless the value is vertical, zero-point energy. A member may never have been made. Each ion has the lowest form that any start reached. Other isomers weren't searched for, and may lie lower. The check that follows covers only the members that are marked as within it. On 16 measured thresholds of dissociative ionisation (of halomethanes, three hydrides and three carbonyls), ωB97M-V is off by a mean of 0.25 eV (2.1%), which passes the limit of 3% that was set beforehand, as do its trends."], "agreement": {"margin": 0.05, "all methods": {"on_each_pair's_order": {"agree": 6, "disagree": 0}}, "PBE0-D3(BJ) against ωB97M-V": {"on_each_pair's_order": {"agree": 6, "disagree": 0}, "mean_difference": 0.538, "mean_absolute_difference_as_percent_of_the_mean_size": 7.1}, "r²SCAN-D4 against ωB97M-V": {"on_each_pair's_order": {"agree": 6, "disagree": 0}, "mean_difference": 0.762, "mean_absolute_difference_as_percent_of_the_mean_size": 10.1}, "B2GP-PLYP-D3(BJ) against ωB97M-V": {"on_each_pair's_order": {"agree": 6, "disagree": 0}, "mean_difference": 0.64, "mean_absolute_difference_as_percent_of_the_mean_size": 8.5}, "CCSD(T) against ωB97M-V": {"on_each_pair's_order": {"agree": 3, "disagree": 0}, "mean_difference": 0.36, "mean_absolute_difference_as_percent_of_the_mean_size": 4.9}}}, {"quantity": "the threshold at 0 K of dissociative attachment, with the electron on what remains, in eV"}]}